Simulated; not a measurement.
{"title": "Co dissolved in Pd₂Si", "series": ["Co in silicides, between the sites", "Co in silicides, on a metal's site", "Co in silicides, on a non-metal's site", "Guests in Pd₂Si, between the sites", "Guests in Pd₂Si, on the Pd site", "Guests in Pd₂Si, on the Si site"], "method": "Plane-wave PAW DFT in our DFT code, in a neutral periodic cell of the ideal crystal, of fixed size, at 0 K, with no zero-point energy or spin–orbit coupling. The learned potential PET-OMat-S 1.0 proposed starting structures, and gives none of the values. r²SCAN relaxed them with quicker settings: a 2×2×2 k-mesh, a smearing of 0.2 eV, coarser grids, larger cores for a host's late metals, and plane waves that fade out around 390 eV. r²SCAN's energies are single points at those structures, on a 6×6×5 mesh (interpolated from a coarser one) with that cutoff at 510 eV and a search for lower electronic and magnetic states, and are extrapolated from a smearing of 0.1 eV to none. PBEsol, RPBE and optB86b-vdW gave single points on the coarse mesh, with spin only where r²SCAN has moments and with those structures stretched to each one's own lattice, and take r²SCAN's correction for the mesh.", "definitions": "A solution energy is that of putting one guest atom in the crystal, and is positive where that costs energy. The guest comes from hexagonal close-packed Co, whose atoms' moments, in μB, are 1.8 in r²SCAN, 1.6 in PBEsol, 1.6 in RPBE and 1.6 in optB86b-vdW. A removed host atom goes to a reservoir at either of two limits. Each is where the host meets that pure element (face-centred cubic Pd; diamond-cubic Si) or, if that comes first, where the other element's vacancies cost nothing. Each method has its own limits, which are named as in r²SCAN. These are outer bounds, which ignore antisites, the host's other compounds and any that the guest would form. A relaxation volume is by how much the defect would swell the crystal at a fixed shape (which the bulk modulus also assumes), from the cell's pressure. The strain energy is roughly what that swelling would take off the solution energy, and hasn't been taken off. A route's highest saddle includes the making of any vacancy, and so is its activation energy in equilibrium, along its easiest direction. Routes and sites that aren't listed aren't compared, and may be lower.", "known_errors": "These solution energies haven't been checked against measurements. Interstitials' barriers in compounds haven't been checked against measurements. In compounds, activation energies were on average 51% off the measured ones, and 9 of 10 were too high. That misses our mark for the values. In tests, a final mesh 1.6 times as dense moved 9 solution energies by 0.03 eV on average (0.9% of their size, and 0.06 eV at most). Cells of twice the size moved 15 solution energies by 0.05 eV on average (1.4% of their size, and 0.19 eV at most). VASP in our DFT code's place moved 9 solution energies by 0.01 eV on average (0.3% of their size, and 0.03 eV at most).", "doubts": ["Some of these results are doubtful; see the notes after them."], "host": {"name": "Pd₂Si", "structure": "Fe₂P type", "space_group": "P-62m (189)", "r²SCAN lattice constants, Å": [6.468, 6.468, 3.505], "r²SCAN bulk modulus, GPa": 194, "supercell": "108 sites, at least 11.2 Å from their images", "formation energy, eV per atom": {"r²SCAN": -0.69, "PBEsol": -0.76, "RPBE": -0.66, "optB86b-vdW": -0.67}, "r²SCAN mean Bader charges, e": {"Pd": -0.38, "Si": 0.77}, "r²SCAN chemical potentials, in eV from the pure elements'": {"Pd-rich": {"Pd": 0.0, "Si": -2.08}, "Si-rich": {"Pd": -1.04, "Si": 0.0}}}, "sites": {"on the Pd site": {"solution energy, eV": {"against pure Pd": {"r²SCAN": 0.98, "PBEsol": 0.73, "RPBE": 0.7, "optB86b-vdW": 0.68}, "Pd-rich": {"r²SCAN": 0.98, "PBEsol": 0.73, "RPBE": 0.7, "optB86b-vdW": 0.68}, "Si-rich": {"r²SCAN": -0.06, "PBEsol": -0.42, "RPBE": -0.29, "optB86b-vdW": -0.34}}, "agreement": "r²SCAN, PBEsol, RPBE and optB86b-vdW put its value against pure Pd from 0.68 to 0.98 eV, a spread of 31% of r²SCAN's value.", "in r²SCAN": {"guest's nearest atoms' distances, Å": {"Si": [2.29, 2.29, 2.3, 2.3], "Pd": [2.78, 2.78, 2.78, 2.79, 2.82, 2.82, 2.91, 2.91]}, "guest's Bader charge, e": -0.23, "guest's Bader volume, Å³": 11.7, "guest's moment, μB": 0.0, "relaxation volume, Å³": -4.9, "those distances in the perfect crystal, Å": {"Si": [2.41, 2.41, 2.45, 2.45], "Pd": [2.82, 2.82, 2.85, 2.85, 2.85, 2.85, 2.96, 2.96]}, "guest's distance from the site, Å": 0.05, "largest move of a host atom, Å": 0.15, "strain energy of the fixed cell, eV": 0.01, "atoms around the guest (x y z from it, Å)": "Si -1.48 -1.75 0.00; Si -1.47 1.76 0.00; Si 1.56 0.00 -1.69; Si 1.56 0.01 1.69; Pd 0.30 -2.14 1.75; Pd 0.30 -2.15 -1.75; Pd 0.29 2.14 -1.75; Pd 0.30 2.15 1.75; Pd -2.20 0.00 1.76; Pd -2.21 0.00 -1.76; Pd 2.48 1.52 0.00; Pd 2.49 -1.51 0.00", "each Wyckoff site's energy over the lowest, with the quicker settings, eV": [["3f", 0.0], ["3g", 0.26]]}}, "on the Si site": {"solution energy, eV": {"against pure Si": {"r²SCAN": 2.05, "PBEsol": 3.01, "RPBE": 2.24, "optB86b-vdW": 2.62}, "Pd-rich": {"r²SCAN": -0.03, "PBEsol": 0.71, "RPBE": 0.25, "optB86b-vdW": 0.6}, "Si-rich": {"r²SCAN": 2.05, "PBEsol": 3.01, "RPBE": 2.24, "optB86b-vdW": 2.62}}, "agreement": "r²SCAN, PBEsol, RPBE and optB86b-vdW put its value against pure Si from 2.05 to 3.01 eV, a spread of 47% of r²SCAN's value.", "in r²SCAN": {"guest's nearest atoms' distances, Å": {"Si": [2.5], "Pd": [2.51, 2.51, 2.51, 2.65, 2.65, 2.65, 2.96, 2.96, 2.97]}, "guest's Bader charge, e": 0.39, "guest's Bader volume, Å³": 11.7, "guest's moment, μB": 2.08, "relaxation volume, Å³": 3.5, "those distances in the perfect crystal, Å": {"Pd": [2.41, 2.41, 2.41, 2.65, 2.65, 2.65, 2.65, 2.65, 2.65]}, "guest's distance from the site, Å": 0.37, "largest move of a host atom, Å": 0.64, "strain energy of the fixed cell, eV": 0.01, "atoms around the guest (x y z from it, Å)": "Si 0.00 0.00 2.50; Pd -2.45 -0.42 -0.35; Pd 1.59 -1.91 -0.36; Pd 0.87 2.33 -0.35; Pd -0.70 -2.15 1.38; Pd -1.50 1.69 1.39; Pd 2.22 0.46 1.38; Pd -0.70 -1.94 -2.12; Pd -1.32 1.57 -2.12; Pd 2.04 0.37 -2.12", "each Wyckoff site's energy over the lowest, with the quicker settings, eV": [["2c", 0.0], ["1b", 0.91]]}}, "added, as an interstitial": {"solution energy, eV": {"r²SCAN": 0.8, "PBEsol": 1.25, "RPBE": 0.98, "optB86b-vdW": 1.16}, "agreement": "r²SCAN, PBEsol, RPBE and optB86b-vdW put it from 0.80 to 1.25 eV, a spread of 56% of r²SCAN's value.", "in r²SCAN": {"form": "The guest lies off the sites, 1.61 Å from the nearest. Empty or shared site: Si (1.6 Å from the guest). An atom of Si lies off the sites, 2.36 Å from the guest.", "guest's nearest atoms' distances, Å": {"Si": [2.36, 2.42], "Pd": [2.49, 2.49, 2.49, 2.81, 2.81, 2.81, 2.99, 2.99, 2.99]}, "guest's Bader charge, e": 0.24, "guest's Bader volume, Å³": 11.5, "guest's moment, μB": 1.86, "relaxation volume, Å³": 14.0, "atoms around the guest (x y z from it, Å)": "Si 0.00 0.00 -2.36; Si 0.00 0.00 2.42; Pd -1.72 1.79 0.15; Pd -0.68 -2.39 0.15; Pd 2.41 0.60 0.15; Pd 1.49 -1.76 -1.61; Pd -2.27 -0.40 -1.61; Pd 0.78 2.17 -1.61; Pd 1.50 -1.78 1.88; Pd -2.29 -0.41 1.88; Pd 0.79 2.19 1.88", "strain energy of the fixed cell, eV": 0.08}}}, "compared": {"Pd-rich": {"lowest of these sites": {"r²SCAN": "Si site", "PBEsol": "Si site", "RPBE": "Si site", "optB86b-vdW": "Si site"}, "each route's highest saddle over the guest on its lowest site, eV": {"as an interstitial": {"r²SCAN": 2.68, "PBEsol": 2.41, "RPBE": 2.2, "optB86b-vdW": 2.23}, "by Pd vacancies": {"r²SCAN": 3.56, "PBEsol": 3.35, "RPBE": 3.25, "optB86b-vdW": 3.23}}, "lowest of these routes": {"r²SCAN": "as an interstitial", "PBEsol": "as an interstitial", "RPBE": "as an interstitial", "optB86b-vdW": "as an interstitial"}}, "Si-rich": {"lowest of these sites": {"r²SCAN": "Pd site", "PBEsol": "Pd site", "RPBE": "Pd site", "optB86b-vdW": "Pd site"}, "each route's highest saddle over the guest on its lowest site, eV": {"as an interstitial": {"r²SCAN": 2.7, "PBEsol": 3.54, "RPBE": 2.74, "optB86b-vdW": 3.17}, "by Pd vacancies": {"r²SCAN": 1.51, "PBEsol": 2.19, "RPBE": 1.8, "optB86b-vdW": 2.15}}, "lowest of these routes": {"r²SCAN": "by Pd vacancies", "PBEsol": "by Pd vacancies", "RPBE": "by Pd vacancies", "optB86b-vdW": "by Pd vacancies"}}}, "notes_on_the_results": {"doubts": ["The route as an interstitial has doubts, which its own record lists.", "The route by Pd vacancies has doubts, which its own record lists."]}, "run_times": ["r²SCAN relaxation of the perfect supercell, in our DFT code (108 atoms): 83 s on 16 vCPUs (AMD EPYC).", "r²SCAN single points at the full cutoff, on the fine mesh with a search for lower electronic states, and on the coarse mesh, in our DFT code, 5 runs (108 to 109 atoms): 33 to 63 s each on one H100.", "single points in PBEsol, RPBE, optB86b-vdW, in our DFT code, 4 runs (108 to 109 atoms): 12 to 54 s each on one H100.", "relaxations of a reference crystal or molecule in each functional, in our DFT code, 8 runs (1 to 9 atoms): 6 to 66 s each on 8 vCPUs (AMD EPYC, AMD EPYC 9755, Intel Xeon).", "a search for single sites' forms with the learned potential PET-OMat-S 1.0, which only proposes structures, 2 runs (108 atoms): 114 to 129 s each on 4 vCPUs (Intel Xeon).", "r²SCAN relaxations of one site, in our DFT code, 2 runs (108 atoms): 1,256 to 2,766 s each on 8 vCPUs (AMD EPYC 9755).", "a search for forms and paths with the learned potential PET-OMat-S 1.0, which only proposes structures, 2 runs (109 atoms): 1,246 to 1,304 s each on 8 vCPUs (AMD EPYC).", "a stretch of the search for the lowest path, which is many r²SCAN relaxations and elastic bands, in our DFT code, 2 runs (109 atoms): 1,238 to 1,318 s each on one H100."]}